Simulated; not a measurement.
{"formula": "Pb2ZrTiO6", "space_group": "R3m", "property": "a dopant's or impurity's charge states, levels and formation energy", "of": {"defect": "interstitial H"}, "series": ["Guests between the atoms in Pb2ZrTiO6 (R3m)", "H between the atoms in different crystals"], "results": {"r²SCAN": {"method": {"name": "r²SCAN supercell at one k-point, searched from several starting structures in PBEsol, corrected for its size, and set against HSE06's band edges, with the energies of the states that are stable or nearly so from a larger supercell of 130 atoms", "program": "VASP 6.6.1 for the supercells and the alignment of the band edges, and our DFT code for the host's permittivities, gap in HSE06 and competing phases, with our own scripts for the search, the relaxations and the size correction", "known_error": "As it's run here, 10 levels of interstitial hydrogen were 0.07 eV from measured ones on average, or 25% of their mean depth, and mostly too deep. The tests of the method as it's run here weren't blind: the calculation, and our rules for which values count, were refined after results on those cases had been seen, though nothing was fitted to them. With earlier builds and no larger supercell, a blind test passed our mark on hydrogen in eight semiconductors, whose depths were 0.07 eV from measured ones on average (17% of the mean depth). In wide gaps hydrogen came out deep where a shallow state is also seen. Formation energies were checked only for 8 interstitial 3d metals in Si, and were 0.43 eV (16%) from measured ones on average, and mostly too low.", "formation_energies": "They are VASP's, all lowered by 0.05 eV, which is our DFT code's difference from it on single points at a charge of +1, each with its own elements. That is because VASP's PAW files here are lighter."}, "values": {"host_band_gap_in_HSE06_eV": 3.88, "stable_charges": [1, -1], "transition_levels": [{"charges": "+1/-1", "above_valence_band_eV": 3.13, "below_conduction_band_eV": 0.75}], "formation_energy_with_fermi_level_at_valence_band_top_eV": {"+1": -1.22, "-1": 5.04}, "formation_energy_with_fermi_level_in_mid_gap_eV": 0.72, "growth_for_these_energies": {"favours_the_defect": "most", "chemical_potentials_from_elements_at_0_K_eV": {"H": -0.71}, "in_equilibrium_with": ["H₂ gas at 1000 K and 1 bar"]}}, "bader_charges": {"method": "Bader's partition of r²SCAN's density in our DFT code, on VASP's structures and spins, in units of e. They are usually much smaller than formal charges.", "by_the_cell's_charge": {"+1": {"guest": 0.57, "nearest_neighbours": [{"element": "O", "count": 1, "mean_charge": -1.31, "in_the_perfect_crystal": -1.31}]}, "−1": {"guest": -0.46, "nearest_neighbours": [{"element": "Pb", "count": 2, "mean_charge": 1.32, "in_the_perfect_crystal": 1.4}, {"element": "Zr", "count": 1, "mean_charge": 2.57, "in_the_perfect_crystal": 2.64}, {"element": "O", "count": 2, "mean_charge": -1.26, "in_the_perfect_crystal": -1.3}]}}}, "second_code": {"method": "Our DFT code repeated the stable states in r²SCAN as single points on VASP's structures and spins, with its own PAW files and its own energies of the elements. It then searched each for a lower electronic state, with the spin free and the atoms held. The structures, the band edges, any change in a larger supercell and any hydrogen-like estimate are taken from the first calculation, so those aren't checked.", "levels_above_valence_band": {"(+1/−1)": {"VASP_eV": 3.13, "dft_eV": 3.16, "difference_as_percent_of_the_gap": 0.8}}, "formation_energy_from_the_elements_in_mid_gap": {"VASP_eV": 0.06, "dft_eV": 0.01}, "search_by_charge": {"+1": "It found no state more than 0.05 eV lower.", "−1": "It found no state more than 0.05 eV lower."}}}, "HSE06": {"method": {"name": "HSE06 supercell at one k-point, with the atoms relaxed from where r²SCAN left them after a search in PBEsol, and corrected for its size, with r²SCAN's changes of energy in a larger supercell of 130 atoms", "program": "Our DFT code, after the semilocal runs in VASP 6.6.1, with our own scripts for the search, the relaxations and the size correction", "known_error": "As it's run here, 10 levels of interstitial hydrogen were 0.06 eV from measured ones on average, or 23% of their mean depth. The tests of the method as it's run here weren't blind: the calculation, and our rules for which values count, were refined after results on those cases had been seen, though nothing was fitted to them. With an earlier build of VASP, no larger supercell and the atoms held, a blind test passed our mark on hydrogen in eight semiconductors, whose depths were 0.09 eV from measured ones on average (20% of the mean depth). In wide gaps hydrogen came out deep where a shallow state is also seen."}, "values": {"host_band_gap_eV": 3.92, "stable_charges": [1, 0, -1], "transition_levels": [{"charges": "+1/0", "above_valence_band_eV": 3.28, "below_conduction_band_eV": 0.64}, {"charges": "0/-1", "above_valence_band_eV": 3.32, "below_conduction_band_eV": 0.6}], "capture_of_a_carrier": {"charge_before": 0, "captures": "hole", "zero_phonon_line_eV": 3.28, "relaxation_energy_eV": 0.84, "mean_phonon_energy_meV": 79, "huang_rhys_factor": 10.6, "classical_barrier_to_nonradiative_capture_eV": 1.75, "emission_peak_if_radiative_eV": 2.43, "emission_width_at_300_K_eV": 0.64}}}, "DD-RSH-CAM": {"method": {"name": "DD-RSH-CAM supercell at one k-point, with the atoms relaxed from where r²SCAN left them after a search in PBEsol, and corrected for its size, with r²SCAN's changes of energy in a larger supercell of 130 atoms", "program": "Our DFT code, after the semilocal runs in VASP 6.6.1, with our own scripts for the search, the relaxations and the size correction", "known_error": "As it's run here, 10 levels of interstitial hydrogen were 0.18 eV from measured ones on average, or 67% of their mean depth, and mostly too deep. We count that as a miss. The tests of the method as it's run here weren't blind: the calculation, and our rules for which values count, were refined after results on those cases had been seen, though nothing was fitted to them. With an earlier build of VASP, no larger supercell and the atoms held, a blind test passed our mark on hydrogen in eight semiconductors, whose depths were 0.13 eV from measured ones on average (29% of the mean depth). In wide gaps hydrogen came out deep where a shallow state is also seen."}, "values": {"host_band_gap_eV": 4.42, "stable_charges": [1, 0, -1], "transition_levels": [{"charges": "+1/0", "above_valence_band_eV": 3.3, "below_conduction_band_eV": 1.12}, {"charges": "0/-1", "above_valence_band_eV": 4.05, "below_conduction_band_eV": 0.37}], "capture_of_a_carrier": {"charge_before": 0, "captures": "hole", "zero_phonon_line_eV": 3.3, "relaxation_energy_eV": 1.06, "mean_phonon_energy_meV": 81, "huang_rhys_factor": 13.1, "classical_barrier_to_nonradiative_capture_eV": 1.18, "emission_peak_if_radiative_eV": 2.24, "emission_width_at_300_K_eV": 0.72}}}}, "agreement": "The functionals r²SCAN, HSE06 and DD-RSH-CAM agree that this defect can turn positive (a donor level) or negative (an acceptor level), but not on its charges: in r²SCAN it is stable at a charge of +1 and −1; in HSE06 and DD-RSH-CAM at +1, 0 and −1. A level counts here however deep it is, and needn't dope the crystal. Of the levels that can be compared, (+1/0) differs most: HSE06 and DD-RSH-CAM put it 84% and 75% of the way up their gaps, and differ by 9% of the gap. These results aren't independent: the hybrids start from r²SCAN's structures and spins, or from each other's, and try no other charge, and r²SCAN takes HSE06's band edges.", "formation_energy_from_the_elements_in_mid_gap": {"about": "The guest comes from its element at 0 K, and any atom that it replaces returns to its own, so no compound limits their chemical potentials. The Fermi level is in the middle of HSE06's gap, and each method has its own lowest charge there. The elements have r²SCAN's structures and magnetic orders in each method, but for weak moments and moves worth under 0.05 eV, and any change that r²SCAN found in a larger supercell is added in each. Unless it's noted otherwise, the r²SCAN and rev-vdW-DF2 values are VASP's, shifted by our DFT code's difference from it on single points in r²SCAN. The HSE06 value comes from the same code and supercells as its levels, with no dispersion forces. The rev-vdW-DF2 value comes from single points in VASP on r²SCAN's structures and spins, at each charge within 0.5 eV of the lowest in r²SCAN. HSE06's and rev-vdW-DF2's formation energies haven't been checked against measurements.", "r²SCAN": {"program": "VASP, shifted towards our DFT code", "charge": 1, "energy_eV": 0.01}, "HSE06": {"program": "our DFT code", "charge": 1, "energy_eV": -0.1, "by_charge_with_fermi_level_at_valence_band_top_eV": {"+1": -2.06, "0": 1.22, "−1": 4.54}}, "rev-vdW-DF2": {"program": "VASP, shifted towards our DFT code", "charge": 1, "energy_eV": 0.09}, "agreement": {"on_the_sign": "too near zero to tell", "spread_eV": 0.19}}, "explaining_quantities": {"about": "These are for the first supercell, and the charges that came out stable, except those whose energy is only an estimate. Each functional relaxes from the last one's structure, and stops once it's predicted to gain under 8 meV more (16 in r²SCAN, after its first step), so distances may be a few hundredths of an Å off its own minimum, or still the last one's. One k-point can split bonds that should be equal, by as much as 6% for a soft centre in a narrow gap, and so a splitting of that size doesn't show a real distortion. A guest's move off its site may be false too. Orbitals are Kohn–Sham ones at the supercell's one k-point, which misses the band edges, and count from that functional's own valence-band top with no correction for the cell's charge, so they aren't transition levels. The nearest atoms needn't all be bonded.", "host_band_edges_on_r²SCAN's_structure_with_the_mean_potentials_aligned": {"r²SCAN": {"valence_band_top_eV": 0.0, "conduction_band_bottom_eV": 2.99}, "HSE06": {"valence_band_top_eV": -0.43, "conduction_band_bottom_eV": 3.45}}, "host_static_permittivity_in_r²SCAN_principal_values": [30.0, 177.4, 177.4], "r²SCAN": {"moments_and_shares": "within VASP's atomic spheres", "by_charge": {"+1": {"nearest_atoms_Å": {"O": [0.98, 1.9], "Ti": [2.24], "Zr": [2.54]}, "largest_move_of_a_host_atom_Å": 0.39, "the_cell's_moment_μB": 0, "highest_filled_orbital": {"eV": -0.25, "percent_on_the_guest": 0}, "lowest_empty_orbital": {"eV": 3.0, "percent_on_the_guest": 0}}, "-1": {"nearest_atoms_Å": {"Zr": [2.0], "Pb": [2.02, 2.41], "O": [2.16, 2.19]}, "largest_move_of_a_host_atom_Å": 0.66, "the_cell's_moment_μB": 0, "highest_filled_orbital": {"eV": 0.51, "percent_on_the_guest": 18}, "lowest_empty_orbital": {"eV": 3.05, "percent_on_the_guest": 0}}}}, "HSE06": {"moments_and_shares": "Hirshfeld's and Voronoi's, in our DFT code", "by_charge": {"+1": {"nearest_atoms_Å": {"O": [0.97, 1.96], "Ti": [2.27], "Zr": [2.51]}, "largest_move_of_a_host_atom_Å": 0.42, "the_cell's_moment_μB": 0, "highest_filled_orbital": {"eV": -0.27, "percent_on_the_guest": 0}, "lowest_empty_orbital": {"eV": 3.99, "percent_on_the_guest": 0}}, "0": {"nearest_atoms_Å": {"O": [0.97, 1.99], "Ti": [2.3], "Zr": [2.51]}, "largest_move_of_a_host_atom_Å": 0.39, "the_cell's_moment_μB": 1, "moment_on_the_guest_μB": 0.0, "highest_filled_orbital": {"eV": 2.43, "percent_on_the_guest": 0}, "lowest_empty_orbital": {"eV": 4.07, "percent_on_the_guest": 0}}, "-1": {"nearest_atoms_Å": {"Zr": [2.0], "Pb": [2.01, 2.41], "O": [2.15, 2.17]}, "largest_move_of_a_host_atom_Å": 0.65, "the_cell's_moment_μB": 0, "highest_filled_orbital": {"eV": 0.5, "percent_on_the_guest": 29}, "lowest_empty_orbital": {"eV": 4.01, "percent_on_the_guest": 0}}}}, "DD-RSH-CAM": {"moments_and_shares": "Hirshfeld's and Voronoi's, in our DFT code", "by_charge": {"+1": {"nearest_atoms_Å": {"O": [0.97, 2.01], "Ti": [2.3], "Zr": [2.48]}, "largest_move_of_a_host_atom_Å": 0.44, "the_cell's_moment_μB": 0, "highest_filled_orbital": {"eV": -0.26, "percent_on_the_guest": 1}, "lowest_empty_orbital": {"eV": 4.66, "percent_on_the_guest": 0}}, "0": {"nearest_atoms_Å": {"O": [0.96, 2.08], "Ti": [2.34], "Zr": [2.47]}, "largest_move_of_a_host_atom_Å": 0.42, "the_cell's_moment_μB": 1, "moment_on_the_guest_μB": 0.0, "highest_filled_orbital": {"eV": 1.56, "percent_on_the_guest": 0}, "lowest_empty_orbital": {"eV": 4.74, "percent_on_the_guest": 0}}, "-1": {"nearest_atoms_Å": {"Zr": [1.94], "Pb": [2.07], "O": [2.16, 2.16]}, "largest_move_of_a_host_atom_Å": 0.48, "the_cell's_moment_μB": 0, "highest_filled_orbital": {"eV": 0.72, "percent_on_the_guest": 32}, "lowest_empty_orbital": {"eV": 4.67, "percent_on_the_guest": 1}}}}}, "structure": {"host": {"relaxed_in": "r²SCAN", "relaxed_by": "our DFT code", "cell": {"a": 5.734, "c": 14.243}, "sites": [["Pb", "3a", 0, 0, 0], ["Pb", "3a", 0, 0, 0.4975], ["Zr", "3a", 0, 0, 0.7297], ["Ti", "3a", 0, 0, 0.2297], ["O", "9b", 0.1667, 0.8333, 0.2936], ["O", "9b", 0.1768, 0.8232, 0.7988]], "starting_structure": "a calculated one from the Materials Project"}, "defect_in_r²SCAN": {"supercell_vectors_Å": [[5.734, -6.621, -4.748], [-2.867, 8.276, -4.748], [5.734, 6.621, 4.748]], "the_16_nearest_atoms_from_the_guest_by_charge_Å": {"+1": [["O", -0.14, -0.67, -0.7], ["O", 1.25, 0.09, 1.43], ["Ti", 1.49, -1.6, 0.51], ["Zr", -1.59, 0.2, -1.97], ["O", -1.54, 1.89, -0.84], ["Pb", -1.6, 0.17, 2.03], ["Pb", 1.7, 1.91, -0.58], ["O", 2.66, -0.69, -0.86], ["O", -0.01, -2.48, 1.46], ["O", -0.09, 2.68, 1.5], ["O", -3.09, -0.7, -0.87], ["O", 1.28, -3.0, -0.88], ["O", -0.08, 0.92, -3.29], ["Pb", -1.44, -3.17, -0.44], ["Zr", 1.37, 1.71, 2.81], ["Pb", 1.59, -1.46, -2.9]], "-1": [["Zr", 1.0, 1.73, 0.02], ["Pb", -1.75, 0.1, -1.02], ["O", -0.45, 1.35, 1.62], ["O", 1.42, 0.31, -1.64], ["Pb", 1.27, -1.52, 1.36], ["O", -0.48, -2.15, -1.36], ["O", -1.92, -1.33, 1.12], ["O", 2.53, 0.97, 1.03], ["O", -0.59, 2.56, -1.24], ["Ti", 1.16, -1.43, -2.39], ["Ti", -1.76, 0.28, 2.46], ["O", -3.16, 1.01, 1.09], ["O", 2.34, -2.29, -1.23], ["Zr", -1.78, -3.09, 0.04], ["O", -0.57, -0.68, 3.53], ["O", -0.33, -0.63, -3.62]]}}}, "notes": {"on all the methods": ["Charges from +1 to −1 were calculated, in a supercell of 60 atoms whose images lie 10.0 Å apart. There, at one mean-value k-point, away from Γ, VASP relaxed 52 defect structures with PBEsol, and then, with r²SCAN, the best at each charge that the defect held. A relaxation stops, often at its first step in the second functional, once it is predicted to gain under 4 meV more in the first or 8 meV in the second (16 after its first step), and that gain is counted. One that runs out of steps may have up to 50 meV left. The size correction (after Kumagai and Oba) uses a static permittivity of 30 to 177 by axis. Of the structures in PBEsol, 24 began from random places, at charges of +1 and −1, and six of these came to no usable end. Where PBEsol left other forms near the best there, the lowest few were relaxed in r²SCAN too. Last, three in PBEsol began from the best structure of a nearby charge. That stage, with its finds carried to nearby charges, lowered the first supercell's own state by 0.06 eV at −1. Since the first supercell's size can decide between close structures, three more of them, at charges of +1 and −1, were relaxed in r²SCAN in a larger one too. No clearly lower state came of that.", "Only its likeliest places and some random ones were calculated, so a lower one may have been missed.", "Only the nearest neighbours are listed, so longer bonds may be left out.", "Every value leaves out spin–orbit coupling, which in r²SCAN narrows the host's gap by 0.03 eV (1%).", "The host was relaxed with its symmetry kept. On a coarser k-mesh that both codes took, VASP's gap with the supercell's PAW files differs from our DFT code's in HSE06 by −0.056 eV (−1.4%), and in DD-RSH-CAM by +0.013 eV (+0.3%). The conduction-band bottom is set by our DFT code's gap, so depths below it from VASP's cells would change by as much against VASP's own.", "DD-RSH-CAM's share of exact exchange comes from the electronic permittivity in r²SCAN, and wasn't made self-consistent. Fitted to the screening in the random-phase approximation on r²SCAN's bands, its inverse range is 1.40 Å⁻¹.", "The search can still miss a lower structure. In 91 settled defects of a random sample, twelve further random starting structures at each charge that they held lowered the least energy at some Fermi level by over 0.1 eV in 11, in r²SCAN's first supercell. The median of those falls was 0.4 eV (17% of the gap), and the largest 1.9 eV. Counting unstable charges too, 27 of 424 states fell by over 0.1 eV. This record's values include no such further random structures.", "To scale any error here, 0.1 eV is 2.6% of this crystal's gap in HSE06. The tests and other runs of ours that the methods' notes cite mostly used earlier builds of the programs."], "on r²SCAN": ["Aligned by the mean electrostatic potential, HSE06's valence-band top lies 0.43 eV below r²SCAN's, and its conduction-band bottom 0.46 eV above r²SCAN's, whose gap is 2.99 eV with the supercell's settings. Unless it is said below, a deep level stays put while those edges move, so its depth changes by that edge's shift.", "With r²SCAN, VASP also relaxed the states that are stable or nearly so in a larger supercell, of 130 atoms whose images lie 12.8 Å apart, and corrected them likewise. That changed their energies by +0.07 eV at +1, −0.01 eV at 0, +0.08 eV at 0 with the electron trapped and +0.04 eV at −1. The results include those changes, while the structures and the relaxation that follows a capture are the first cell's. Any other charge takes the change of the nearest one that was repeated without a trapped carrier. Counting from the valence-band top, the first cell alone gave (+1/−1) at 3.15 eV.", "The level (+1/−1) takes more than one electron at once (negative U), and there the charge 0 lies 0.28 eV higher with its electron self-trapped (and its self-interaction taken out).", "At a charge of +1, it has 1 O at 0.98 Å. At a charge of −1, it has 1 Zr at 2.00 Å, 2 Pb at 2.02 to 2.41 Å and 2 O at 2.16 to 2.19 Å.", "The following capture's numbers are only for information, and aren't settled, since one of its two states is never stable. At a charge of 0 the defect can capture a hole from the valence-band top, which frees 3.41 eV. The atoms then move, by 2.2 amu^½ Å in mass-weighted distance, and give 0.70 eV to phonons, so the emission peaks at 2.72 eV. Of that relaxation, 0.28 eV is the correction for the cell's size, mostly for the ions' polarisation beyond it. The motion and its forces are only those within the cell. By the forces that set off that motion, the phonons' mean energy is 80 meV, and so the Huang–Rhys factor is 8.7. That makes the band 0.56 eV wide at half its height in the cold, and 0.58 eV at 300 K. The two states' parabolas cross 2.6 eV up, which is the classical barrier to capture without light. Any error in HSE06's gap passes into these energies. This capture is at the level (+1/0), 3.41 eV above the valence-band top and 0.46 eV below the conduction-band bottom. That isn't among the levels above, since the state at a charge of 0 misses being stable by 0.28 eV where it comes nearest. In that state the electron traps itself. 83% of its orbital is on one Ti. The Ti's 6 bonds to O, of 1.84 to 2.12 Å, lengthen by between 0.00 and 0.11 Å.", "With the Fermi level at the valence-band top, the formation energy is 2.19 eV at a charge of 0. By these runs that charge is never stable.", "H₂ is taken as no richer than at 1000 K and 1 bar, and all else is at 0 K. With the Fermi level less than 1.22 eV above the valence-band top its energy is below zero, so it would form until it had pushed the Fermi level back.", "In such a compound of Pb and Ti, HSE06's gap may be too wide as well as too narrow, and the levels' depths err with it. The edges' error also passes into the formation energies of charged states, and of those with a shallow or localised carrier.", "The chemical potentials rest on energies at 0 K in r²SCAN, by our DFT code, of the elements, the host and any competing phases, each relaxed within its symmetry and searched for lower magnetic states in small cells. Those phases were picked from lists of known and predicted crystals by earlier calculations and learned potentials' estimates, so one may have been missed. Unmeasured cells that seem to be only the host with a little of the guest weren't counted."], "on HSE06": ["Our DFT code then relaxed the perfect cell and five of the defect's structures in HSE06, on the same lattice. The perfect cell's atoms moved by up to 0.04 Å, which gained 0.07 eV, and the defect's structures were given the same moves beforehand. The valence-band top and the gap of 3.92 eV are HSE06's by our DFT code for the crystal's own cell, whose atoms were relaxed likewise, but on a k-mesh and with its symmetry kept. That widened the gap by 0.04 eV.", "At each structure's end our DFT code searched for a lower electronic state, with the net spin free. The atoms were held in that search, so it can miss a state that is lower only once they have moved. For the states that count it found none more than 0.03 eV lower.", "With r²SCAN, VASP also relaxed the states that are stable or nearly so in a larger supercell, of 130 atoms whose images lie 12.8 Å apart, and corrected them likewise. That changed their energies by +0.07 eV at +1, +0.08 eV at 0 and +0.04 eV at −1. HSE06 wasn't run in that cell, and its energies at those charges are given the same changes. Any other charge takes the change of the nearest one that was repeated without a trapped carrier. Where its own electron is spread and not trapped, that state takes the change of the one without it.", "As the Fermi level rises through the gap, the defect's charge goes from +1 to 0, then −1. (+1/0) lies 3.28 eV above the valence-band top and 0.64 eV below the conduction-band bottom. (0/−1) lies 3.32 eV above the valence-band top and 0.60 eV below the conduction-band bottom.", "Counting from the valence-band top, the study from r²SCAN's energies, in HSE06's gap of 3.88 eV on r²SCAN's structure, has (+1/−1) at 3.13 eV.", "At a charge of +1, it has 1 O at 0.97 Å. At a charge of 0, with one unpaired electron and 82% of the atoms' spin on one Ti, it has 1 O at 0.97 Å. At a charge of −1, it has 1 Zr at 2.00 Å, 2 Pb at 2.01 to 2.41 Å and 2 O at 2.16 Å.", "The defect's own relaxation in HSE06 gained 0.05 eV at +1, 0.07 eV at 0 and 0.05 eV at −1.", "From H₂ gas at 1000 K and 1 bar, whatever else that would form, H⁺ costs −1.35 eV with the Fermi level at the valence-band top.", "At a charge of 0 the defect can capture a hole from the valence-band top, which frees 3.28 eV. The atoms then move, by 2.4 amu^½ Å in mass-weighted distance, and give 0.84 eV to phonons, so the emission peaks at 2.43 eV. Of that relaxation, 0.26 eV is the correction for the cell's size, mostly for the ions' polarisation beyond it. The motion and its forces are only those within the cell. By the forces that set off that motion, the phonons' mean energy is 79 meV, and so the Huang–Rhys factor is 11. That makes the band 0.61 eV wide at half its height in the cold, and 0.64 eV at 300 K. The two states' parabolas cross 1.8 eV up, which is the classical barrier to capture without light. Any error in HSE06's gap passes into these energies. Stiff modes rule the phonons' mean energy, so the Huang–Rhys factor is a lower bound. This hybrid's light, as it's calculated here, wasn't checked against measurement.", "The charge 0 is stable by only 0.02 eV, which is within this method's error, so it may not be stable at all. In such a compound of Pb and Ti, HSE06's gap may be too wide as well as too narrow, and the levels' depths err with it."], "on DD-RSH-CAM": ["Our DFT code then relaxed the perfect cell and five of the defect's structures in DD-RSH-CAM, on the same lattice. The perfect cell's atoms moved by up to 0.06 Å, which gained 0.17 eV, and the defect's structures were given the same moves beforehand. The valence-band top and the gap of 4.42 eV are DD-RSH-CAM's by our DFT code for the crystal's own cell, whose atoms were relaxed likewise, but on a k-mesh and with its symmetry kept. That widened the gap by 0.05 eV. DD-RSH-CAM's share of exact exchange falls from 100% at short range to 16% at long range, which is the inverse of the crystal's electronic permittivity, and is half way between at 0.3 Å. Where a band edge is made of d levels whose shell isn't full, DD-RSH-CAM's gap can be far too wide: by 1 to 3 eV in the monoxides from MnO to NiO (Liu et al., 2020, J. Phys.: Condens. Matter 32, 015502). In our tests it is 0.7 eV too wide in TiO₂, whose shell is empty, and in LiCoO₂, whose cobalt has no moment, it is 6.5 eV where HSE06 gives 4.2.", "At each structure's end our DFT code searched for a lower electronic state, with the net spin free. The atoms were held in that search, so it can miss a state that is lower only once they have moved. For the states that count it found none more than 0.03 eV lower.", "With r²SCAN, VASP also relaxed the states that are stable or nearly so in a larger supercell, of 130 atoms whose images lie 12.8 Å apart, and corrected them likewise. That changed their energies by +0.07 eV at +1, +0.08 eV at 0 and +0.04 eV at −1. DD-RSH-CAM wasn't run in that cell, and its energies at those charges are given the same changes. Any other charge takes the change of the nearest one that was repeated without a trapped carrier. Where its own electron is spread and not trapped, that state takes the change of the one without it.", "As the Fermi level rises through the gap, the defect's charge goes from +1 to 0, then −1. (+1/0) lies 3.30 eV above the valence-band top and 1.12 eV below the conduction-band bottom. (0/−1) lies 4.05 eV above the valence-band top and 0.37 eV below the conduction-band bottom.", "Counting from the valence-band top, the study from r²SCAN's energies, in HSE06's gap of 3.9 eV, has (+1/−1) at 3.13 eV. That puts (+1/−1) 0.75 eV below HSE06's conduction-band bottom.", "At a charge of +1, it has 1 O at 0.97 Å. At a charge of 0, with one unpaired electron and 85% of the atoms' spin on one Ti, it has 1 O at 0.96 Å. At a charge of −1, it has 1 Zr at 1.94 Å, 1 Pb at 2.07 Å and 2 O at 2.16 Å.", "The defect's own relaxation in DD-RSH-CAM gained 0.11 eV at +1, 0.18 eV at 0 and 0.05 eV at −1.", "From H₂ gas at 1000 K and 1 bar, whatever else that would form, H⁺ costs −1.77 eV with the Fermi level at the valence-band top.", "At a charge of 0 the defect can capture a hole from the valence-band top, which frees 3.30 eV. The atoms then move, by 2.6 amu^½ Å in mass-weighted distance, and give 1.06 eV to phonons, so the emission peaks at 2.24 eV. Of that relaxation, 0.27 eV is the correction for the cell's size, mostly for the ions' polarisation beyond it. The motion and its forces are only those within the cell. By the forces that set off that motion, the phonons' mean energy is 81 meV, and so the Huang–Rhys factor is 13. That makes the band 0.69 eV wide at half its height in the cold, and 0.72 eV at 300 K. The two states' parabolas cross 1.2 eV up, which is the classical barrier to capture without light. Any error in DD-RSH-CAM's gap passes into these energies. Stiff modes rule the phonons' mean energy, so the Huang–Rhys factor is a lower bound. This hybrid's light, as it's calculated here, wasn't checked against measurement."]}, "run_times": ["HSE06 single point, with a search for lower states, in our DFT code, 2 runs (60 to 61 atoms): 109 to 398 s each on 8 vCPUs (AMD EPYC, Intel Xeon).", "HSE06 relaxation, with a search for lower states, in our DFT code, 6 runs (60 to 61 atoms): 254 to 1,541 s each on 8 vCPUs (AMD EPYC, Intel Xeon).", "HSE06 band edges of the host in our DFT code (10 atoms): 26 s on 16 vCPUs (AMD EPYC).", "HSE06 relaxation of the host's own cell in our DFT code (10 atoms): 149 s on 8 vCPUs (Intel Xeon).", "HSE06 band edges of the host in our DFT code (10 atoms): 80 s on 8 vCPUs (Intel Xeon).", "DD-RSH-CAM single point, with a search for lower states, in our DFT code, 2 runs (60 to 61 atoms): 174 to 421 s each on 8 vCPUs (AMD EPYC).", "DD-RSH-CAM relaxation, with a search for lower states, in our DFT code, 6 runs (60 to 61 atoms): 706 to 4,008 s each on 8 vCPUs (Intel Xeon).", "DD-RSH-CAM band edges of the host in our DFT code (10 atoms): 46 s on 16 vCPUs (AMD EPYC).", "DD-RSH-CAM relaxation of the host's own cell in our DFT code (10 atoms): 126 s on 8 vCPUs (AMD EPYC).", "DD-RSH-CAM band edges of the host in our DFT code (10 atoms): 94 s on 8 vCPUs (AMD EPYC).", "HSE06 single point of a reference in our DFT code (2 atoms): 5 s on 8 vCPUs (AMD EPYC).", "DD-RSH-CAM single point of a reference in our DFT code (2 atoms): 8 s on 8 vCPUs (AMD EPYC).", "r²SCAN single point, with a search for lower states, in our DFT code, 3 runs (60 to 61 atoms): 57 to 70 s each on 8 vCPUs (AMD EPYC, Intel Xeon).", "r²SCAN single point of a reference in our DFT code (2 atoms): 4 s on 8 vCPUs (AMD EPYC)."]}